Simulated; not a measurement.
{"formula": "Zn4B6O13", "space_group": "I-43m", "property": "point defect", "of": {"defect": "Si on B's site"}, "method": {"name": "DD-RSH-CAM supercell at one k-point, with the atoms held where r²SCAN left them after a search in PBEsol, and corrected for its size", "program": "VASP 6.6.1, with our DFT code for the band gap and the permittivities, and pydefect 0.10.1 for the correction", "known_error": "Seventeen donors' levels were 0.19 eV from measured ones on average, but the six deeper than 0.1 eV were 0.4 off and the worst 1.7."}, "notes": ["Charges from +1 to −1 were calculated, in a supercell of 92 atoms whose images lie 10.6 Å apart. There, at one mean-value k-point, away from Γ, VASP relaxed eleven defect structures with PBEsol, and then, with r²SCAN, the best at each charge that the defect held. A relaxation stops, often at its first step in the second functional, once it is predicted to gain under 4 meV more in the first or 8 meV in the second, and that gain is counted. One that runs out of steps may have up to 50 meV left. The size correction (after Kumagai and Oba) uses a static permittivity of 7.3.", "Only the nearest neighbours are listed, so longer bonds may be left out.", "In our tests on nine oxides of Zn, Cd or main-group metals, DD-RSH-CAM's gap was always wider than the measured one, by 0.7 eV on average. So this gap may be too wide, and levels may lie nearer one edge or both than is given.", "The remaining notes are on the crystal's structure and ground state.", "The gap in r²SCAN is typically 20 to 30% too narrow, by our tests."], "caution": "Some of these results are doubtful; see the notes after them.", "structure": {"cell": {"a": 7.462}, "sites": [["Zn", "8c", 0.1527, 0.1527, 0.1527], ["B", "12d", 0.25, 0.5, 0], ["O", "2a", 0, 0, 0], ["O", "24g", 0.14, 0.14, 0.4151]], "relaxed_in": "r²SCAN", "starting_structure": "a measured one from the Crystallography Open Database"}, "values": {"host_band_gap_eV": 7.58, "stable_charges": [1, -1], "transition_levels": [{"charges": "+1/-1", "above_valence_band_eV": 6.88, "below_conduction_band_eV": 0.71}]}, "ground_state": {"method": "r²SCAN", "program": "our DFT code", "energy_above_hull_meV_per_atom": 0, "magnetic_order": "none"}, "notes_on_the_results": {"notes": ["VASP then ran DD-RSH-CAM on three of the defect's structures and on the perfect cell, with the atoms held. Those are the states that were stable in r²SCAN or might become so, and the hybrid hasn't tested any other charge. The valence-band top is the perfect cell's highest level, moved by r²SCAN's step from its k-point to the true top, and the gap of 7.6 eV is DD-RSH-CAM's by our DFT code. DD-RSH-CAM's share of exact exchange falls from 100% at short range to 32% at long range, which is the inverse of the crystal's electronic permittivity, and is half way between at 0.3 Å.", "As the Fermi level rises through the gap, the defect's charge goes from +1 to −1. (+1/−1) lies 6.88 eV above the valence-band top and 0.71 eV below the conduction-band bottom. It takes more than one electron at once (negative U), and there the charge 0 lies 0.23 eV higher.", "Counting from the valence-band top, the study from r²SCAN's energies, in HSE06's gap of 5.5 eV, has (+1/0) at 4.90 eV; (0/−1) unsettled at 5.18 eV. That puts (+1/0) 0.58 eV below HSE06's conduction-band bottom. That study's energy at a charge of 0 isn't plain r²SCAN's, whose self-interaction tends to spread a carrier. The trapped electron's energy is taken from its orbital, as calculated in the same structure without that carrier. Not all of that study's levels are settled.", "At a charge of +1, it has 4 O at 1.60 Å, where B had 4 O at 1.47 Å. At a charge of −1, it has 4 O at 1.61 Å, where B had 4 O at 1.47 Å, and one O atom has moved 1.4 Å away from the defect's site.", "With self-interaction taken out, the study in r²SCAN traps an electron 0.58 eV from the conduction-band bottom, at a charge of 0. Methods can differ by half an eV or more on such a carrier, even on one structure."]}, "run_times": {"this_property": ["Our DFT code, r²SCAN DFPT permittivity and Born charges with their ground state (23 atoms, 4×4×4 k-mesh, further k-points of its own for the field's response): 8 s on 16 vCPUs (AMD EPYC).", "Our DFT code, RPA@r²SCAN dielectric matrix at one q-point with its ground state (23 atoms, 2×2×2 k-mesh, 867 empty bands, 150 eV screening cutoff): 25 s on 16 vCPUs (Intel Xeon).", "Our DFT code, DD-RSH-CAM single point (23 atoms, 3×3×3 k-mesh): 27 s on 16 vCPUs (Intel Xeon).", "Our DFT code, DD-RSH-CAM's screened stand-in single point with band energies (23 atoms, 3×3×3 k-mesh, bands at 1 k-point): 31 s on 16 vCPUs (Intel Xeon).", "Our DFT code, r²SCAN single point (23 atoms, 4×4×4 k-mesh): 10 s on 4 vCPUs (AMD EPYC).", "Our DFT code, HSE06 single point with band energies (23 atoms, 3×3×3 k-mesh, bands at 1 k-point): 18 s on 16 vCPUs (AMD EPYC).", "Our DFT code, r²SCAN single point with band energies (23 atoms, 5×5×5 k-mesh, bands at 4 k-points): 12 s on 4 vCPUs (AMD EPYC).", "Our DFT code, r²SCAN DFPT Γ-point phonons, permittivity and Born charges with their ground state (23 atoms, 4×4×4 k-mesh, further k-points of its own for the field's response): 81 s on 4 vCPUs (AMD EPYC 9R45).", "pydefect, finite-size charge corrections, 15 runs: 2 to 6 s each on 4 vCPUs (AMD EPYC), summing to 38 s.", "Its runs, timed or not, include those on the perfect crystal, and the semilocal search for the defect's structures."]}}